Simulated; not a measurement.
{"formula": "CdZn3Se4", "space_group": "Amm2", "property": "point defect", "of": {"defect": "Se on Cd's site"}, "method": {"name": "HSE06 supercell at one k-point, with the atoms held where r²SCAN+rVV10 left them after a search in PBEsol, and corrected for its size", "program": "VASP 6.6.1, with our DFT code for the band gap and the permittivities, and pydefect 0.10.1 for the correction"}, "notes": ["Charges from +4 to −2 were calculated, in a supercell of 48 atoms whose images lie 10.8 Å apart. There, at one mean-value k-point, away from Γ, VASP relaxed 29 defect structures with PBEsol, and then, with r²SCAN+rVV10, the best at each charge that the defect held. A relaxation stops, often at its first step in the second functional, once it is predicted to gain under 4 meV more in the first or 8 meV in the second, and that gain is counted. One that runs out of steps may have up to 50 meV left. The size correction (after Kumagai and Oba) uses a static permittivity of 9.6 to 9.7 by axis.", "Only the nearest neighbours are listed, so longer bonds may be left out.", "The remaining notes are on the crystal's structure and ground state.", "The gap in r²SCAN+rVV10 is typically 20 to 30% too narrow, by our tests."], "caution": "Some of these results are doubtful; see the notes after them.", "values": {"host_band_gap_eV": 2.03, "stable_charges": [2, 1, 0, -2], "further_charges_may_be_stable": true, "transition_levels": [{"charges": "+2/+1", "above_valence_band_eV": 0.21, "below_conduction_band_eV": 1.82}, {"charges": "+1/0", "above_valence_band_eV": 0.48, "below_conduction_band_eV": 1.55}, {"charges": "0/-2", "above_valence_band_eV": 1.81, "below_conduction_band_eV": 0.22}]}, "structure": {"cell": {"a": 4.057, "b": 8.147, "c": 11.548}, "sites": [["Cd", "2a", 0, 0, 0], ["Zn", "2a", 0, 0, 0.4969], ["Zn", "4e", 0.5, 0.2486, 0.2477], ["Se", "2b", 0.5, 0, 0.3722], ["Se", "2b", 0.5, 0, 0.8606], ["Se", "4d", 0, 0.2381, 0.6284]], "relaxed_in": "r²SCAN+rVV10", "starting_structure": "a calculated one from the Materials Project"}, "ground_state": {"method": "r²SCAN+rVV10", "program": "our DFT code", "energy_above_hull_meV_per_atom": 19, "magnetic_order": "none"}, "notes_on_the_results": {"notes": ["VASP then ran HSE06 on five of the defect's structures and on the perfect cell, with the atoms held. Those are the states that were stable in r²SCAN or might become so, and the hybrid hasn't tested any other charge. The valence-band top is the perfect cell's highest level, moved by r²SCAN's step from its k-point to the true top, and the gap of 2.0 eV is HSE06's by our DFT code.", "As the Fermi level rises through the gap, the defect's charge goes from +2 to +1, then 0, then −2. (+2/+1) lies 0.21 eV above the valence-band top and 1.82 eV below the conduction-band bottom. (+1/0) lies 0.48 eV above the valence-band top and 1.55 eV below the conduction-band bottom. (0/−2) lies 1.81 eV above the valence-band top and 0.22 eV below the conduction-band bottom. It takes more than one electron at once, but there the charge −1 lies 0.08 eV higher, so near that a negative U isn't shown.", "Counting from the valence-band top, the study from r²SCAN+rVV10's energies, in the same gap, has (+2/+1) at 0.22 eV; (+1/0) at 0.52 eV; (0/−2) at 1.71 eV.", "At a charge of +2, it has 4 Se at 2.51 to 2.68 Å, where Cd had 4 Se at 2.59 Å. At a charge of +1, with one unpaired electron and 79% of the atoms' spin on two Se, it has 4 Se at 2.49 to 3.03 Å, where Cd had 4 Se at 2.59 Å, and lies 0.5 Å off the site. At a charge of 0, it has 3 Se at 2.49 to 2.66 Å, where Cd had 4 Se at 2.59 Å (of which 1 Se is now 3.32 Å away), and lies 0.9 Å off the site. At a charge of −2, it has 1 Se at 2.41 Å and 2 Zn at 2.48 to 2.51 Å, where Cd had 4 Se at 2.59 Å (of which 3 Se are now 3.01 to 3.59 Å away), and lies 1.8 Å off the site, and one Se atom has moved 1.2 Å away from the defect's site.", "That near the valence-band top, and at so high a charge, (+2/+1) may not lie in the gap at all, given the error of the correction for the cell's size. That near the conduction-band bottom, and at so high a charge, (0/−2) may not lie in the gap at all, given the error of the correction for the cell's size.", "The remaining notes are on the crystal's structure and ground state.", "Another structure of this formula, one from the Materials Project in space group P-43m, lies 6 meV per atom below the crystal."], "on_the_method": {"known_error": "This sort of defect wasn't checked systematically, but donors' levels deeper than 0.1 eV were 0.3 eV from measured ones on average, and anion vacancies' 0.5 eV."}}, "run_times": {"this_property": ["Our DFT code, r²SCAN single point, 2 runs (8 atoms): 9 s (54 k-points) and 20 s (224 k-points) on 4 vCPUs (AMD EPYC).", "Our DFT code, r²SCAN single point with band energies, 2 runs (8 atoms, 54 k-points): 8 s (bands at 4 k-points) and 14 s (bands at 76 k-points) on 4 vCPUs (AMD EPYC).", "Our DFT code, HSE06 single point (8 atoms, 54 k-points): 24 s on 16 vCPUs (AMD EPYC).", "Our DFT code, r²SCAN single point with band energies (8 atoms, 96 k-points, bands at 4 k-points): 11 s on 4 vCPUs (Intel Xeon).", "Our DFT code, r²SCAN DFPT Γ-point phonons, permittivity and Born charges with their ground state (8 atoms, 80 k-points, 539-point k-mesh for the density and further k-points of its own for the field's response): 2.6 min on 16 vCPUs (Intel Xeon).", "pydefect, finite-size charge corrections, 31 runs: 2 to 3 s each on 4 vCPUs (Intel Xeon), summing to 64 s.", "Its runs, timed or not, include those on the perfect crystal, and the semilocal search for the defect's structures."]}}